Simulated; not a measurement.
{"material": "amorphous Hf₉₁Sc₉ oxynitride with 7% N", "nominal_atomic_percent": {"Hf": 31.5, "N": 4.58, "O": 60.81, "Sc": 3.12}, "how_its_cells_were_made": "The learned potential PET-MAD-S 1.6 cooled 6 melts of about 101 atoms (starting temperature 4000 to 4500 K) at 88 to 290 K/ps, with its pressure corrected to DFT's, to 45% of their starting temperature, and then to 300 K in a few ps. VASP, in r²SCAN+rVV10 without spin, then relaxed each glass's atoms and volume at 0 K. Springs kept the hot anions from pairing. So fast a quench leaves more disorder than a real glass has, and the composition may really crystallise or unmix.", "cell": "Number 2 of 6. One cell's values scatter about the glass's.", "atoms_in_the_cell": {"Hf": 32, "N": 5, "O": 61, "Sc": 3}, "structure": {"method": "A learned potential's quench, last relaxed in r²SCAN+rVV10 by our DFT code.", "cubic_cell_side_angstrom": 10.742, "positions_angstrom": {"Hf": [[1.91, 9.31, 4.6], [6.79, 8.57, 0.32], [7.34, 0.21, 2.52], [2.66, 2.68, 2.84], [2.87, 5.93, 5.55], [5.05, 9.66, 5.76], [8.22, 9.05, 4.94], [5.2, 7.42, 3.08], [0.72, 5.44, 3.11], [9.08, 0.43, 10.06], [10.37, 7.0, 6.02], [2.55, 9.06, 7.75], [3.0, 4.39, 10.66], [8.7, 7.93, 8.5], [3.43, 1.77, 6.43], [8.62, 3.19, 8.64], [0.52, 5.27, 8.85], [4.26, 10.16, 1.59], [5.49, 2.87, 1.0], [10.52, 3.14, 0.65], [0.44, 3.73, 5.86], [8.38, 3.62, 3.43], [5.23, 3.68, 4.47], [5.54, 0.47, 8.89], [5.12, 7.65, 8.38], [2.04, 7.9, 0.41], [7.02, 5.56, 0.24], [1.24, 0.12, 1.31], [5.41, 3.99, 8.35], [6.75, 6.28, 5.84], [10.31, 10.43, 7.03], [1.44, 1.66, 8.81]], "N": [[0.27, 1.2, 10.66], [2.03, 4.28, 4.39], [1.58, 2.38, 6.88], [8.16, 10.06, 0.82], [9.22, 8.72, 6.63]], "O": [[5.31, 10.06, 10.55], [8.45, 6.38, 6.79], [10.05, 4.13, 7.54], [8.29, 7.17, 10.51], [3.09, 7.94, 9.28], [3.5, 1.33, 8.48], [4.53, 9.6, 7.91], [9.72, 7.78, 4.2], [6.58, 10.38, 4.59], [5.67, 6.93, 10.11], [8.72, 2.42, 10.55], [0.65, 0.09, 5.27], [0.37, 9.11, 0.55], [1.26, 10.45, 8.29], [10.52, 7.01, 8.36], [8.98, 10.01, 3.33], [1.06, 8.58, 6.37], [6.23, 8.23, 6.53], [1.76, 7.09, 4.42], [3.49, 4.4, 8.75], [9.86, 4.37, 2.27], [0.74, 7.04, 1.9], [1.67, 4.25, 1.67], [10.22, 5.33, 4.77], [3.39, 2.53, 0.79], [9.99, 1.48, 8.18], [5.46, 0.78, 6.7], [6.51, 6.84, 1.73], [3.82, 2.1, 4.46], [7.13, 3.98, 1.65], [4.73, 5.9, 4.55], [8.84, 0.36, 5.7], [7.1, 4.78, 4.55], [5.6, 1.05, 1.85], [9.73, 2.75, 4.8], [4.04, 8.96, 4.08], [3.08, 10.4, 5.99], [1.29, 5.56, 6.81], [1.78, 6.02, 10.34], [4.57, 3.56, 6.44], [6.73, 2.36, 4.27], [5.98, 9.22, 2.22], [3.58, 7.59, 6.62], [6.87, 7.61, 4.26], [9.62, 9.61, 8.93], [7.14, 3.09, 7.22], [6.86, 8.78, 8.94], [4.5, 3.79, 2.65], [2.91, 0.54, 2.58], [7.2, 4.58, 9.24], [5.6, 5.86, 7.47], [0.71, 1.87, 2.52], [9.8, 4.6, 10.07], [2.72, 9.98, 0.3], [7.5, 0.83, 8.71], [1.29, 3.46, 9.85], [0.78, 9.7, 2.98], [5.03, 4.66, 0.11], [8.64, 1.76, 2.59], [5.6, 2.34, 9.75], [3.66, 7.94, 1.67]], "Sc": [[7.23, 1.47, 6.01], [10.05, 8.51, 2.18], [10.15, 0.93, 3.94]]}}, "density": {"method": "The volume that VASP's r²SCAN+rVV10 gave after the learned potential's quench.", "known_error": "It was 4% from the measured density (root mean square) in 45 oxide glasses and dense films.", "g_per_cm3": 9.23}, "thermal_conductivity": {"method": "Calculated by the harmonic theory of Allen and Feldman, in r²SCAN+rVV10 without spin, by our plane-wave PAW DFT code. That relaxed the cell's atoms again at its volume, to 0.003 eV/Å, and found its force constants by perturbation theory, at 500 eV and Γ. They were interpolated to 4×4×4 wavevectors, with the long-ranged forces of the Born charges. A mode's diffusivity sums its couplings to the others by the heat flux, and we gave that sum's delta function a Gaussian's standard deviation of 1.1 meV, which is four spacings of the lower half of the modes. The modes have Bose–Einstein statistics, and the structure is frozen at every temperature. Anharmonicity, the long free paths of sound waves, any electrons' heat and a film's interfaces are left out.", "known_error": "It usually reads low, and it failed its check on films. For about 55 bulk oxide glasses at room temperature, it gave a median 0.8 of the measured value, and 0.65 to 1.1 for eight in ten. About a quarter of those were measured as diffusivities, which we multiplied by our own heat capacities. For 19 oxide and nitride films the median was 0.8 too, but that range was 0.5 to 1.6, and it predicted the changes between one laboratory's films no better than assuming none. In–Zn and In–Ga–Zn oxides read 0.45 to 0.75, and no oxide of Hf or Zr could be checked. Other temperatures are nearly unchecked, and the cold values can be much lower still, as Si₃N₄'s was at 100 K.", "at_300_k_w_per_m_k": 0.824, "along_x_y_and_z_at_300_k_w_per_m_k": [0.825, 0.821, 0.827], "by_temperature_w_per_m_k": {"100 K": 0.396, "150 K": 0.552, "200 K": 0.672, "250 K": 0.761, "300 K": 0.824, "400 K": 0.903, "500 K": 0.947, "600 K": 0.973}}, "dielectric_response": {"method": "Perturbation theory in r²SCAN+rVV10 by our DFT code, on a shifted 2×2×2 mesh, with the ions' part from the harmonic modes at Γ. One soft mode can dominate that part in a cell.", "known_error": "These weren't themselves checked against measurements. In 356 oxide cells both constants were a median 2% above those of a method in VASP, whose static constant erred by about 25% against measured oxides. That one was 1.6 to 1.8 times too high for five of nine films with much La or Zr, and only 0.4 to 0.6 of the four highest measured constants, those of Nb₂O₅, SrTa₂O₆, LaLuO₃ and a bismuth borate.", "electronic_dielectric_constant": 4.66, "static_dielectric_constant": 21.0, "mean_born_charges_e": {"Hf": 4.99, "N": -3.18, "O": -2.55, "Sc": 3.84}}, "notes_on_the_results": {"remarks": ["2 of the 6 melts showed Bragg peaks at first, and ended amorphous only when cooled again, faster."]}, "run_times": ["r²SCAN+rVV10 relaxation, perturbation theory with a field and Allen–Feldman sums in our DFT code (101 atoms): 749 s on 16 vCPUs (AMD EPYC)."]}